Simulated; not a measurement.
{"formula": "SrCuSeF", "space_group": "P4/nmm", "property": "point defect", "of": {"defect": "interstitial F"}, "method": {"name": "r²SCAN supercell at one k-point, searched from several starting structures in PBEsol, corrected for its size, and set against HSE06's band edges", "program": "VASP 6.6.1, with our DFT code for the band edges and the permittivity, and pydefect 0.10.1 for the correction", "known_error": "This sort of defect wasn't checked systematically, but donors' levels deeper than 0.1 eV were 0.4 eV from measured ones on average, and anion vacancies' 0.6 eV; formation energies were 0.5 eV off for Schottky and Frenkel pairs, nearly all in halides, and a like calculation of neutral oxygen vacancies was 0.8 eV off."}, "notes": ["Charges from +1 to −1 were calculated, in a supercell of 64 atoms whose images lie 11.5 Å apart. There, at one mean-value k-point, away from Γ, VASP relaxed eight defect structures with PBEsol, and then, with r²SCAN, the best at each charge that the defect held. A relaxation stops, often at its first step in the second functional, once it is predicted to gain under 4 meV more in the first or 8 meV in the second, and that gain is counted. One that runs out of steps may have up to 50 meV left. The size correction (after Kumagai and Oba) uses a static permittivity of 11.5 to 12.7 by axis.", "Only its likeliest places were calculated, so a lower one may have been missed. Only the nearest neighbours are listed, so longer bonds may be left out.", "The remaining notes are on the crystal's structure and ground state.", "r²SCAN puts Cu's and Ag's filled d levels too high, so such a compound's gap is typically 0.6 to 1.1 eV too narrow, and can close."], "caution": "Some of these results are doubtful; see the notes after them.", "structure": {"origin_choice": 2, "cell": {"a": 4.05, "c": 8.846}, "sites": [["Sr", "2c", 0.25, 0.25, 0.3392], ["Cu", "2a", 0.75, 0.25, 0], ["Se", "2c", 0.25, 0.25, 0.8318], ["F", "2b", 0.75, 0.25, 0.5]], "relaxed_in": "r²SCAN", "starting_structure": "a calculated one from the Materials Project"}, "values": {"stable_charges": null, "transition_levels": null, "formation_energy_with_fermi_level_at_valence_band_top_eV": null, "formation_energy_with_fermi_level_in_mid_gap_eV": null}, "ground_state": {"method": "r²SCAN", "program": "our DFT code", "energy_above_hull_meV_per_atom": 0, "magnetic_order": "none"}, "notes_on_the_results": {"notes": ["The band edges are HSE06's, by our DFT code, 2.5 eV apart. Aligned by the mean electrostatic potential, HSE06's valence-band top lies 0.64 eV below r²SCAN's, and its conduction-band bottom 0.09 eV above r²SCAN's, whose gap is 1.76 eV with the supercell's settings. Unless it is said below, a deep level stays put while those edges move, so its depth changes by that edge's shift.", "The defect's levels aren't settled, since at a charge of +1 a run didn't finish or didn't settle.", "The study goes on without counting those runs of the defect, so none of the numbers below is settled. That leaves no calculated state at a charge of +1, though one there may be stable. It may lie far lower, so any formation energy below may be far too high, and any charge beyond those that were calculated is a guess. As the Fermi level rises through the gap, the defect's charge goes from 0 to −1. (0/−1) lies 0.49 eV above the valence-band top and 1.99 eV below the conduction-band bottom: its hole traps itself on and around one Se (one with 4 Cu and 5 Sr neighbours). That comes from the closed shell's own orbital, counted from the band edge, which avoids the self-interaction that spreads such a carrier. This level moves with that edge, so HSE06's shift is no part of its depth. In our tests a carrier that spreads this far over its neighbours came out 0.2 to 0.3 eV too deep in a cell of the usual size.", "At a charge of −1, it has 4 F at 2.45 to 2.49 Å, 5 Sr at 2.46 to 2.76 Å and 1 Se at 2.71 Å, and one Se atom has moved 0.9 Å away from it. At a charge of 0 the defect has the trapped hole. 29% of its orbital is on one Se, with 44% in all on four Cu nearby. The Se's 4 bonds to Cu, of 2.44 Å, shorten by 0.03 Å, and its 5 bonds to Sr, of 3.47 to 3.60 Å, lengthen by between 0.05 and 0.14 Å.", "Formation energy, not settled: 1.28 eV with the Fermi level in mid-gap (2.03 eV at the valence-band top and 0.04 eV at the conduction-band bottom), under the conditions of growth that favour the defect most, with a chemical potential, counted from the element at 0 K, of −4.10 eV for F, in equilibrium with solid SrF₂ from the Materials Project and solid CuSe from our own calculations. Under the conditions that favour it least, it costs 0.18 eV more.", "At a charge of 0 the defect can capture an electron from the conduction-band bottom, which frees 1.99 eV. Its luminescence isn't settled, since its levels aren't, so these numbers are only for information. The atoms then move, by 2.3 amu^½ Å in mass-weighted distance, and give 0.39 eV to phonons, so the emission peaks at 1.61 eV. Of that relaxation, 0.19 eV is the correction for the cell's size, mostly for the ions' polarisation beyond it. The motion and its forces are only those within the cell. By the forces that set off that motion, the phonons' mean energy is 31 meV, and so the Huang–Rhys factor is 13. That makes the band 0.26 eV wide at half its height in the cold, and 0.35 eV at 300 K. The two states' parabolas cross 1.7 eV up, which is the classical barrier to capture without light. Any error in HSE06's gap passes into these energies.", "At a charge of +1 at least one starting structure didn't settle, or rearranged the whole cell, and is left out."]}, "run_times": {"this_property": ["Our DFT code, r²SCAN single point (8 atoms, 64 k-points): 6 s on 4 vCPUs (AMD EPYC).", "Our DFT code, HSE06 single point (8 atoms, 64 k-points): 15 s on 16 vCPUs (AMD EPYC).", "Our DFT code, r²SCAN single point with band energies (8 atoms, 128 k-points, bands at 4 k-points): 8 s on 4 vCPUs (AMD EPYC).", "Our DFT code, r²SCAN DFPT Γ-point phonons, permittivity and Born charges with their ground state (8 atoms, 100 k-points, further k-points of its own for the field's response): 36 s on 16 vCPUs (AMD EPYC).", "pydefect, finite-size charge corrections, 12 runs: 2 to 4 s each on 4 vCPUs (Intel Xeon), summing to 34 s.", "Its runs, timed or not, include those on the perfect crystal, and any on an element, but not those behind its hull of competing phases."]}}